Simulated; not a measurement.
{"formula": "RbTl2SF", "space_group": "P2_1/m", "property": "refractive index and optical absorption", "method": {"name": "r²SCAN+rVV10 by independent particles, moved to HSE06's gap, without excitons, local fields, phonons or spin–orbit coupling", "program": "dft", "known_error": "In our tests on 54 crystals with direct gaps over 1.2 eV, it missed the refractive index measured below the gap by 3% on average, while Abbe numbers were about a quarter too high, and absorption near the edge was often only half the measured."}, "notes": ["Local fields would lower the index and the absorption most for light polarised perpendicular to its layers. In our tests on four layered semiconductors, that index less the one within the layers was 0.2 to 0.6 too high, so a large birefringence may be half the real one, and a small one many times too small or of the wrong sign. If p, d or f levels of Tl form a band edge, spin–orbit coupling mixes them, which can brighten a weak or forbidden transition, though not one that parity forbids, and can shrink the spread between polarisations.", "The onsets share the error of HSE06's gap. In our tests on 150 semiconductors to which it gave 1 to 4 eV, HSE06 missed the measured gap by 0.3 eV on average, and was up to about 1 eV too narrow in ionic ones.", "In our tests on five halides of Tl or Pb, HSE06's gap with the coupling was 0.4 to 1.0 eV narrower than the measured one.", "Coordinates of k are in the reciprocal axes of the conventional cell.", "The remaining notes are on the crystal's structure and ground state.", "Without spin–orbit coupling, the gap in r²SCAN+rVV10 of a halide of Tl or Pb is typically about 10% too narrow."], "caution": "Some of these results are doubtful; see the notes after them.", "structure": {"cell": {"a": 7.017, "b": 3.974, "c": 9.859, "beta": 92.12}, "sites": [["Rb", "2e", 0.2325, 0.25, 0.0132], ["Tl", "2e", 0.1335, 0.25, 0.6378], ["Tl", "2e", 0.6343, 0.25, 0.6442], ["S", "2e", 0.6066, 0.25, 0.2367], ["F", "2e", 0.9107, 0.25, 0.8345]], "relaxed_in": "r²SCAN+rVV10", "starting_structure": "a calculated one from the Alexandria database"}, "values": {"refractive_index_at_long_wavelengths": 2.47, "electronic_permittivity": 6.12, "refractive_index_at_589_nm": 2.82, "refractive_index_at_589_nm_by_polarisation": {"along c": 2.49, "along a": 2.95, "along b": 2.99}, "birefringence_at_long_wavelengths": 0.327, "birefringence_at_589_nm": 0.502, "abbe_number": null, "onset_of_direct_absorption_at_1_per_μm_eV": 2.52, "onset_above_band_gap_eV": 0.61, "onset_of_direct_absorption_at_10_per_μm_eV": 2.68, "direct_absorption_at_589_nm_per_μm": 0, "efficiency_of_an_ideal_solar_cell_0.5_μm_thick_by_direct_absorption_percent": 8.9}, "ground_state": {"method": "r²SCAN+rVV10", "program": "dft", "energy_above_hull_meV_per_atom": 82, "magnetic_order": "none"}, "notes_on_the_results": {"notes": ["Every transition is moved up by 0.34 eV, which makes the least direct gap 2.47 eV, as in HSE06. The band gap in HSE06 is 1.91 eV, and without phonons nothing is absorbed between the two.", "The transition across r²SCAN+rVV10's least direct gap, at a point near k = (0.07, 0, 0.07), is weak: its Kane energy 2|p|²/m is 0.43 eV, as a mean over polarisations. The first transition at that point whose mean Kane energy is 1 eV or more lies 0.29 eV higher.", "Some polarisation reaches 1 per μm at 2.48 eV, and at 2.64 eV all of them do, a spread of 0.16 eV. The first polarisation lies nearly perpendicular to the bc plane and the last along c, 86° apart.", "Up to 9 eV, the mean ε₂, smoothed by 0.1 eV, has a peak of 10 at 3.8 eV.", "The mean index rises by 0.5622 from 656 to 486 nm, for an Abbe number of 3.2, which doesn't count, since the crystal absorbs at or near those wavelengths.", "Sunlight (AM1.5G) offers 16.7 mA/cm² above the band gap of 1.91 eV, of which a film 500 nm thick on a mirror, with no reflection at its front, absorbs 6.1 by direct transitions. With only the radiative loss of a perfect absorber with that gap, a film's efficiency would be 8.9%. With so indirect a gap a real film also absorbs with a phonon's help, as silicon does, and could be far more efficient.", "Spin–orbit coupling, which is left out, narrows the least direct gap by 0.11 eV, and may move the onsets by as much."]}, "run_times": {"this_property": ["HSE06 single point with band energies (10 atoms, 36 k-points, bands at 8 k-points): 20 s on 16 vCPUs (Intel Xeon).", "r²SCAN+rVV10 single point with independent-particle optics (10 atoms, 60 k-points, 30-point k-mesh for the optics, 98 bands, k·p interpolation between the k-points): 18 s on 4 vCPUs (AMD EPYC).", "r²SCAN+rVV10 single point with independent-particle optics (10 atoms, 60 k-points, 1 k-point for the optics, 19 empty bands): 12 s on 4 vCPUs (AMD EPYC).", "Together these used 7.3 vCPU-minutes."]}}